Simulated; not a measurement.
{"formula": "CaSnN2", "space_group": "Pna2_1", "property": "refractive index and optical absorption", "method": {"name": "r²SCAN by independent particles, moved to HSE06's gap, without excitons, local fields, phonons or spin–orbit coupling", "program": "dft", "known_error": "In our tests on 54 crystals with direct gaps over 1.2 eV, it missed the refractive index measured below the gap by 3% on average, while Abbe numbers were about a quarter too high, and absorption near the edge was often only half the measured."}, "notes": ["The onsets share the error of HSE06's gap. In our tests on 150 semiconductors to which it gave 1 to 4 eV, HSE06 missed the measured gap by 0.3 eV on average, and was up to about 1 eV too narrow in ionic ones.", "The remaining notes are on the crystal's structure and ground state.", "The gap in r²SCAN is typically 20 to 30% too narrow, by our tests."], "structure": {"cell": {"a": 6.11, "b": 7.708, "c": 5.603}, "sites": [["Ca", "4a", 0.0824, 0.1229, 0], ["Sn", "4a", 0.0695, 0.6271, 0.0167], ["N", "4a", 0.0487, 0.6031, 0.3849], ["N", "4a", 0.0997, 0.1471, 0.4303]], "relaxed_in": "r²SCAN", "starting_structure": "a calculated one from the Materials Project"}, "values": {"refractive_index_at_long_wavelengths": 2.28, "electronic_permittivity": 5.18, "refractive_index_at_589_nm": 2.42, "refractive_index_at_589_nm_by_polarisation": {"along a": 2.44, "along b": 2.39, "along c": 2.42}, "birefringence_at_long_wavelengths": 0.037, "birefringence_at_589_nm": 0.052, "abbe_number": null, "onset_of_direct_absorption_at_1_per_μm_eV": 2.53, "onset_above_band_gap_eV": 0.05, "onset_of_direct_absorption_at_10_per_μm_eV": 3.33, "direct_absorption_at_589_nm_per_μm": 0, "efficiency_of_an_ideal_solar_cell_0.5_μm_thick_by_direct_absorption_percent": 11.4}, "ground_state": {"method": "r²SCAN", "program": "dft", "energy_above_hull_meV_per_atom": 25, "magnetic_order": "none"}, "notes_on_the_results": {"notes": ["Every transition is moved up by 0.67 eV, which makes the least direct gap 2.47 eV, as in HSE06. That is also its band gap.", "The transition across r²SCAN's least direct gap, at Γ, is allowed: its Kane energy 2|p|²/m is 1.92 eV, as a mean over polarisations (0.00 along a, 0.00 along b and 5.8 along c).", "Some polarisation reaches 1 per μm at 2.48 eV, and at 2.96 eV all of them do, a spread of 0.48 eV. By axis, it is first reached at 2.75 eV along a, 2.96 eV along b and 2.48 eV along c.", "Up to 9 eV, the mean ε₂, smoothed by 0.1 eV, has peaks of 4.7 at 4.9 eV and 7.1 at 6.8 eV.", "The mean index rises by 0.1759 from 656 to 486 nm, for an Abbe number of 8.1, which doesn't count, since the crystal absorbs at or near those wavelengths.", "Sunlight (AM1.5G) offers 6.5 mA/cm² above the band gap of 2.47 eV, of which a film 500 nm thick on a mirror, with no reflection at its front, absorbs 5.7. With only the radiative loss of a perfect absorber with that gap, a film's efficiency would be 11.4%.", "The remaining notes are on the crystal's structure and ground state.", "The crystal lies 25 meV per atom above another structure of this formula, one from Alexandria in space group R-3m."]}, "run_times": {"this_property": ["HSE06 single point (16 atoms, 32 k-points): 16 s on 16 vCPUs (AMD EPYC).", "r²SCAN single point with independent-particle optics, 2 runs (16 atoms, 72 k-points): 22 s (1 k-point for the optics, 45 empty bands) and 7.7 min (74 empty bands, k·p interpolation between the k-points) on 4 vCPUs (AMD EPYC).", "Together these used 36 vCPU-minutes."]}}